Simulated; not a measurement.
{"formula": "La3Ga4Si2", "space_group": "C2/m", "property": "orbital make-up of the electronic states", "method": {"name": "r²SCAN, with Löwdin's projections of the states", "program": "our DFT code", "known_error": "In our tests on 61 crystals, our DFT code and VASP agreed within 0.05 eV on a centre and 1 point on a share nine times in ten, but another choice of orbitals often changes a share by 10 to 60% of itself, and typically moves a centre by 0.1 eV, or by 0.3 for an early metal's d and 0.7 for a metal's p."}, "notes": ["Our DFT code projects the states on free atoms' orbitals, made orthogonal by Löwdin's method, and our own script averages over energy, so counts and shares are approximate.", "A shell's centre is the mean energy of the middle 80% of its filled states, over all its element's atoms, and its marks are the means around their 10% and 90% points. Its count includes its share of the bonds, so a formally empty shell has one too.", "Energies are from the Fermi level, and states are counted down to −12 eV, or −17 for La 5d, Ga 4s, Ga 4p and Si 3p. A shell may have gaps between its marks, so its centre is a mean and needn't be a level. Weight in a distant band can pull a mark far out, and the centre too.", "Densities of states are of both spins, and are converged to about 5%, except beside narrow peaks and in dips. Those at the Fermi level are averaged over about 0.1 eV, so beside a steep edge they take in its tail.", "The rest of the states lies in shells that aren't named, such as most elements' outer s, or in no orbital, as between the atoms. Most metals' empty p shells aren't projected on, so their neighbours' counts and shares take in part of that weight.", "The d shell of La is wide enough to take in part of the neighbours' states, so its weight in the filled states and at the Fermi level can be too high.", "The f shell of La is empty in the free atom, so its count is mixed in from other states, and its weight in the filled states and at the Fermi level depends much on the projection."], "values": {"filled_shells": {"La 5d": {"electrons_per_atom": 2.2, "centre_eV": -1.97, "lower_mark_eV": -7.2, "upper_mark_eV": -0.3}, "La 4f": {"electrons_per_atom": 0.1, "centre_eV": -1.82, "lower_mark_eV": -5.5, "upper_mark_eV": -0.2}, "Ga 4s": {"electrons_per_atom": 1.0, "centre_eV": -7.27, "lower_mark_eV": -9.6, "upper_mark_eV": -3.9}, "Ga 4p": {"electrons_per_atom": 2.2, "centre_eV": -2.91, "lower_mark_eV": -7.7, "upper_mark_eV": -0.8}, "Si 3p": {"electrons_per_atom": 2.8, "centre_eV": -3.11, "lower_mark_eV": -6.9, "upper_mark_eV": -1.4}}, "states_at_the_fermi_level_per_eV_per_atom": 0.3, "mean_states_per_eV_per_atom_in_ranges_from_the_fermi_level": {"−1.5 to 0 eV": 0.53, "−0.3 to 0 eV": 0.37, "0 to 0.3 eV": 0.23, "0 to 1.5 eV": 0.49}, "shares_at_the_fermi_level_percent": {"La 5d": 63, "Ga 4p": 18, "Si 3p": 7, "La 4f": 6, "Ga 4s": 1, "the rest": 5}, "states_at_the_fermi_level_per_eV_per_atom_of_its_element": {"La 5d": 0.56, "La 4f": 0.056, "Ga 4s": 0.009, "Ga 4p": 0.12, "Si 3p": 0.089}}, "structure": {"cell": {"a": 11.555, "b": 4.207, "c": 8.548, "beta": 97.33}, "sites": [["La", "2a", 0, 0, 0], ["La", "4i", 0.3323, 0, 0.335], ["Ga", "4i", 0.0517, 0, 0.3839], ["Ga", "4i", 0.2762, 0, 0.9429], ["Si", "4i", 0.3873, 0, 0.7217]], "relaxed_in": "r²SCAN", "starting_structure": "a calculated one from the Alexandria database"}, "ground_state": {"method": "r²SCAN", "program": "our DFT code", "energy_above_hull_meV_per_atom": 0, "magnetic_order": "none"}, "notes_on_the_results": {"notes": ["Within 1.5 eV of the Fermi level the density of states, per eV and atom and averaged over about 0.1 eV, is highest (0.83) at +1.05 eV. Within 1.5 eV of the Fermi level it is lowest (0.19) at +0.35 eV."]}, "run_times": {"this_property": ["Our DFT code, r²SCAN single point with density of states (9 atoms, 405 k-points, 2,312-point k-mesh for the density of states): 51 s on 16 vCPUs (AMD EPYC)."]}}